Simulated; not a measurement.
{"formula": "Ag2Zn2TeO6", "space_group": "C2/m", "property": "elastic stiffness", "method": {"name": "r²SCAN, from the stresses under strains of about 1% with the atoms relaxed, at 0 K", "program": "dft", "known_error": "In our tests of r²SCAN on semiconductors and insulators without moments, the bulk modulus was typically 6% from the measured one (167 crystals), and the shear modulus 4%, mostly too high (57)."}, "notes": ["The constants are the independent ones, in Voigt's notation, with x along a and y in the plane of a and b.", "The first three moduli are a polycrystal's, as Hill's means of Reuss's and Voigt's bounds, and they give the sound speeds and the Debye temperature. The hydrostatic bulk modulus is a single crystal's, in the limit of zero pressure. The minimum conductivity is Cahill's estimate of what vibrations alone would carry in the same solid fully disordered, at high temperature, and isn't the crystal's.", "An elastically stable crystal can still have unstable vibrations.", "The values leave out spin–orbit coupling.", "The remaining notes are on the crystal's structure and ground state.", "r²SCAN puts Cu's and Ag's filled d levels too high, so such a compound's gap is typically 0.8 to 1.5 eV too narrow, and can close."], "caution": "Some of these results are doubtful; see the notes after them.", "values": {"bulk_modulus_GPa": 76.7, "shear_modulus_GPa": 24.7, "young_modulus_GPa": 67.0, "poisson_ratio": 0.35, "elastically_stable": true, "elastic_constants_GPa": {"C11": 164, "C12": 74.5, "C13": 15.8, "C22": 182, "C23": 38.6, "C33": 206, "C44": 5.3, "C55": 6.2, "C66": 49.0, "C15": 1.6, "C25": 6.9, "C35": 24.1, "C46": 0.3}, "density_g_per_cm3": 6.18, "hydrostatic_bulk_modulus_GPa": 63.4, "bulk_modulus_bounds_GPa": [63.4, 90.0], "shear_modulus_bounds_GPa": [9.2, 40.3], "universal_anisotropy_index": 17, "bulk_over_shear_modulus": 3.1, "young_moduli_along_x_y_z_GPa": [133, 142, 111], "linear_compressibilities_along_x_y_z_per_TPa": [4.07, 3.48, 8.22], "longitudinal_sound_speed_km_per_s": 4.21, "transverse_sound_speed_km_per_s": 2.0, "mean_sound_speed_km_per_s": 2.25, "debye_temperature_K": 279, "minimum_lattice_thermal_conductivity_W_per_m_K": 0.79}, "structure": {"cell": {"a": 5.334, "b": 9.18, "c": 6.292, "beta": 96.48}, "sites": [["Ag", "4g", 0, 0.1637, 0], ["Zn", "4h", 0, 0.3376, 0.5], ["Te", "2c", 0, 0, 0.5], ["O", "4i", 0.3253, 0, 0.661], ["O", "8j", 0.1267, 0.1571, 0.3302]], "relaxed_in": "r²SCAN", "starting_structure": "a calculated one from the Alexandria database"}, "ground_state": {"method": "r²SCAN", "program": "dft", "energy_above_hull_meV_per_atom": 30, "magnetic_order": "none"}, "notes_on_the_results": {"notes": ["The crystal is so anisotropic that its polycrystal's moduli are only a rough guide."]}, "run_times": {"this_property": ["r²SCAN relaxation in a fixed cell for the elastic constants, 9 runs (11 atoms, 128 k-points): from 6 s (1 step) to 21 s (5 steps) on 16 vCPUs, summing to 2.1 min."]}}